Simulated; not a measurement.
{"formula": "BaPt2ZnSn", "space_group": "I-4m2", "property": "relaxed structure and formation energy", "method": {"name": "r²SCAN", "program": "our DFT code", "known_error": "On alloys and other crystals with few anions or none in our tests, it missed measured formation enthalpies by 0.05 eV per atom and volumes by 1.5% on average. Its competing phases and elements may have used any of our builds. Put on one zero, their energies agreed within 0.13 meV per atom in nine of ten, but about one magnetic run in fifty ended in another state."}, "notes": ["A learned potential took the relaxation's first steps, and DFT finished it. No distortion of lower symmetry was looked for, except any that an order of spins or orbitals brings, so the crystal may be unstable against one.", "The values with spin–orbit coupling rest on a further run, with no atom moved. All the others leave it out. In our tests on six compounds, our DFT code and VASP differed by 0.01 eV per atom on average in the coupling's effect on the formation energy.", "The hull is built from a list of measured and predicted phases of these elements, in the same method. Most of those were relaxed by a learned potential and then loosely by DFT, which in a few left the potential's cell as it was.", "In our tests the cohesive energies of 22 transition metals missed by 0.4 eV per atom on average, and a compound carries its elements' errors in proportion.", "The states at the Fermi level are averaged over about 0.1 eV.", "The formation energy is relative to bcc Ba, fcc Pt, hcp Zn and grey Sn.", "Our list of phases has no other structure of this formula, so none was compared.", "r²SCAN puts grey tin, the reference for Sn, about 0.1 eV per atom too far below white tin, the metal (against the real difference in Mehl et al., arXiv:2010.07168). So a metal's formation energy can be about 0.1 eV too high for each Sn atom, as our fit to measured intermetallics also finds, with a wide scatter. That changes its energy above the hull only where elemental Sn is a competing phase."], "structure": {"cell": {"a": 4.484, "c": 11.306}, "sites": [["Ba", "2a", 0, 0, 0], ["Pt", "4e", 0, 0, 0.3777], ["Zn", "2c", 0, 0.5, 0.25], ["Sn", "2d", 0, 0.5, 0.75]], "relaxed_in": "r²SCAN", "before_relaxation": {"source": "a calculated one from the Alexandria database", "space_group": "I-4m2", "cell": {"a": 4.525, "c": 11.411}, "sites": [["Ba", "2a", 0, 0, 0], ["Pt", "4e", 0, 0, 0.3777], ["Zn", "2c", 0, 0.5, 0.25], ["Sn", "2d", 0, 0.5, 0.75]]}}, "values": {"formation_energy_eV_per_atom": -0.742, "energy_above_hull_meV_per_atom": 89, "cohesive_energy_eV_per_atom": 4.37, "band_gap_eV": 0.0, "states_at_fermi_level_per_eV_per_atom": 0.51, "unenhanced_sommerfeld_coefficient_mJ_per_K2_per_mol_of_atoms": 1.2, "density_g_per_cm3": 10.4, "volume_Å3_per_atom": 22.73, "magnetic_order": "none", "formation_energy_with_spin_orbit_eV_per_atom": -0.713, "band_gap_with_spin_orbit_eV": 0.0, "states_at_fermi_level_with_spin_orbit_per_eV_per_atom": 0.5, "dimensions_of_bonding": 3, "is_polar": false, "nearest_neighbours_Å": {"Pt–Sn": 2.67, "Pt–Zn": 2.67, "Ba–Pt": 3.46}, "neighbours": {"Ba": "8 Pt at 3.46 Å, 4 Zn at 3.61 Å and 4 Sn at 3.61 Å", "Pt": "2 Zn at 2.67 Å, 2 Sn at 2.67 Å, 1 Pt at 2.77 Å and 4 Ba at 3.46 Å", "Zn": "4 Pt at 2.67 Å, 4 Sn at 3.17 Å and 4 Ba at 3.61 Å [distorted cuboctahedron]", "Sn": "4 Pt at 2.67 Å, 4 Zn at 3.17 Å and 4 Ba at 3.61 Å [distorted cuboctahedron]"}, "lowest_mixture_of_other_formulas": [{"formula": "BaPtSn", "space_group": "P2_13", "share_of_atoms": 0.6, "formation_energy_eV_per_atom": -0.963, "structure_is_by_analogy": true}, {"formula": "PtZn", "space_group": "P4/mmm", "share_of_atoms": 0.4, "formation_energy_eV_per_atom": -0.632, "structure_is_from": "the Materials Project"}], "energy_above_that_mixture_meV_per_atom": 89}, "notes_on_the_results": {"notes": ["No lower state came from starting with parallel or opposed spins."]}, "run_times": {"relaxation_and_ground_state": ["The learned potential PET-MAD, first guess at the structure, which DFT may not use (5 atoms): 13 s on 4 vCPUs (AMD EPYC).", "Our DFT code, r²SCAN single point, 11 runs: from 9 s (5 atoms, 75 k-points, spin-polarised) to 26 s (10 atoms, 144 k-points, spin-polarised, light settings) on 4 vCPUs (AMD EPYC), summing to 3.2 min.", "Our DFT code, r²SCAN relaxation (5 atoms, 400 k-points, 5 steps): 18 s on 4 vCPUs (AMD EPYC).", "Our DFT code, r²SCAN relaxation (5 atoms, 864 k-points, 5 steps): 12 s on 16 vCPUs (AMD EPYC).", "Our DFT code, r²SCAN single point with band energies (5 atoms, 400 k-points, bands at 184 k-points): 25 s on 4 vCPUs (AMD EPYC).", "Our DFT code, r²SCAN single point with density of states (5 atoms, 243 k-points, 1,944-point k-mesh for the density of states): 26 s on 4 vCPUs (AMD EPYC).", "Our DFT code, r²SCAN+SOC single point with density of states (5 atoms, 243 k-points, 1,944-point k-mesh for the density of states): 27 s on 16 vCPUs (AMD EPYC).", "Together these used 29 vCPU-minutes."]}}